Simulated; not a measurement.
{"capacitor": "A film of wurtzite AlN (0001), 8 cation planes thick, at the polar bulk's lattice, between Rh(110) electrodes", "model": "It's a periodic stack at 0 K, which starts as one domain with abrupt, coherent interfaces, though the search may move their outermost anions. One slab of the electrode joins the film's top to the next image's bottom, which shorts the capacitor. The cell's area is 41.6 Å², each plane has 5 of the film's cations, and the electrodes are strained onto it. Unless a change is named, the film starts stoichiometric, in whole bilayers. Polarisation is counted from the flat, layered form's, so it points to the metal-polar face.", "method": "Plane-wave PAW DFT in VASP 6.6.1 at 520 eV, with 4 irreducible k-points, Gaussian smearing of 0.15 eV and no spin. For each face the learned potential PET-MAD proposed structures, from a basin-hopping search of the registry and the outermost atoms' places, at one orientation of the electrode. Where it found several low ones, they were ranked by three DFT steps each, in a film of 6 cation planes whose middle was held as in the bulk. The whole stack's atoms and its third cell vector were then relaxed in r²SCAN+rVV10, with PET-MAD proposing the steps. Every other method is a single point on that structure. A barrier is the distance from the Fermi level to the film's band edge, extrapolated to its outermost cations along the straight line of the electrostatic potential at its middle's atoms, whose slope is the field. In a polar (001) fluorite that line is fitted with a tail from each face, which falls to 31% a plane, so its field is the one that the middle would have without the faces' distortions. r²SCAN+rVV10's edges are those of a crystal that repeats the film's middle, on a Γ-centred mesh and without spin–orbit coupling. Each other method's edges are those, moved by its difference from r²SCAN+rVV10 in the bulk. r²SCAN+rVV10, PBEsol, LDA and RPBE, whose gaps are too small, are each self-consistent in the whole stack, as is TASK, whose gap is wider. The values with HSE06's edges keep r²SCAN+rVV10's potential and Fermi level in the stack. The polarisation is the Berry phase of the crystal that repeats the middle, and the displacement field adds the electrons' response to the film's field, by PBEsol's optical permittivity. A layer's offset is null where it lacks a fifth or more of the bulk's anions. A contact is a pair within 1.2 times the sum of its covalent radii, and isn't a bond where anions lie between two metals.", "known_errors": "These ideal interfaces miss our marks against measured ones, which are rough, oxidised and full of defects. Our 52 barriers with HSE06's edges are a mean of 0.6 eV (28%) off, counting three that we couldn't calculate as wholly wrong, and their changes between electrodes 0.47 eV (94%), with 71% of signs right. In GaN the Fermi level always came out too near the valence band, by up to 1.2 eV. In our own tests, HSE06 in the whole stack differed from its edges alone by a mean of 0.15 eV, and by up to 0.7 (25%). An electrode twice as thick moved two stacks' barriers by up to 0.07 eV (3%), and Quantum ESPRESSO matched VASP's PBEsol barriers to a mean of 0.01 eV (under 1%). The barriers' changes on switching also miss our mark. Eight are a mean of 0.7 eV (130%) from measured ones, which is worse than guessing no change. SrRuO₃'s screening length on BaTiO₃ is 2.1 and 3.4 times two measured ones. An electrode twice as thick moved two stacks' changes by 0.05 eV (14 and 10%). Faces of nearly the same energy can have very different barriers, and the search can miss a lower one. Between HfO₂, Hf₀.₅Zr₀.₅O₂ and ZrO₂ on one electrode, beyond the usual shift between those films, 30% of the barriers differed by over 0.25 eV (14% of their mean), and the worst by 2.5 eV, which can reverse the change on switching. So such a difference may come from the face that was found, and not from the film or electrode.", "numerical_checks": "The relaxation took 7 DFT points, and left a largest force of 0.028 eV/Å. A single point with spin kept some moments, but changed the energy by under 0.005 eV a cell, which is too little to tell whether the stack is magnetic. A finer k-mesh moves PBEsol's barriers by up to 0.005 eV (0.1% of its gap), and the voltage across the film from -0.942 to -0.935 V (by 1%).", "the_film's_bulk": {"lattice": "stress-free", "atoms_in_its_cell": 4, "that_cell's_r²SCAN+rVV10_edges_A": [3.101, 3.101, 4.968], "angles_deg": [90.0, 90.0, 120.0], "gaps_eV": {"r²SCAN+rVV10": 4.93, "PBEsol": 4.22, "LDA": 4.32, "RPBE": 4.34, "TASK": 6.01, "HSE06": 5.67}, "the_polar_phase's_r²SCAN+rVV10_polarisation_across_the_film_uC_per_cm2": 135.2, "its_PBEsol_optical_permittivity": 4.7}, "the_electrodes": {"crystal": "fcc Rh", "face": "Rh(110)", "r²SCAN+rVV10_bulk_a_b_c_A": [3.795, 3.795, 3.795], "principal_strains_to_fit_the_film_percent": [2.1, 0.1], "atomic_planes": 7, "atoms_in_its_first_plane": {"Rh": 4}}, "on_switching": {"about": "The downward state is the upward one inverted. Each polarity has its own lowest interfaces, so these include any change in their bonding or registry, which a real electrode may not follow. The effective screening length is ε₀ times the barrier's change over the displacement field's, and is negative where that bonding outweighs the imperfect screening.", "either_electrode": {"electron_barrier_with_the_polarisation_pointing_away_less_towards_it_eV": {"r²SCAN+rVV10": 1.06, "PBEsol": 0.94, "LDA": 0.95, "RPBE": 0.96, "TASK": 1.12, "the_methods_agree_in_sign": "yes", "PBEsol_on_a_finer_k-mesh": 0.93}, "r²SCAN+rVV10_effective_screening_length_A": 0.036}}, "polarised_upwards": {"outcome": "It stays polar, with 98% of the bulk's polarisation across its middle.", "between_the_outermost_cation_planes_A": 17.39, "barriers_at_the_bottom_and_top_eV": {"HSE06's edges on r²SCAN+rVV10's line-up": {"for_electrons": [3.69, 2.63], "for_holes": [1.95, 3.01]}, "r²SCAN+rVV10": {"for_electrons": [3.59, 2.53], "for_holes": [1.3, 2.36]}, "PBEsol": {"for_electrons": [3.04, 2.1], "for_holes": [1.15, 2.09]}, "LDA": {"for_electrons": [3.14, 2.19], "for_holes": [1.15, 2.1]}, "RPBE": {"for_electrons": [3.13, 2.17], "for_holes": [1.18, 2.14]}, "TASK": {"for_electrons": [4.49, 3.36], "for_holes": [1.49, 2.61]}, "PBEsol_on_a_finer_k-mesh": {"for_electrons": [3.03, 2.1], "for_holes": [1.15, 2.09]}}, "upward_field_in_the_film_MV_per_cm": {"r²SCAN+rVV10": -6.1, "PBEsol": -5.4, "LDA": -5.5, "RPBE": -5.5, "TASK": -6.5}, "r²SCAN+rVV10_in_the_middle": {"upward_polarisation_of_its_structure_at_no_field_uC_per_cm2": 132.1, "upward_displacement_field_uC_per_cm2": 129.6, "strain_across_the_film_percent": -0.2}, "r²SCAN+rVV10_cation_planes_from_the_bottom": {"height_A": [0.0, 2.48, 4.96, 7.43, 9.91, 12.39, 14.87, 17.39], "cations'_offset_above_their_layer's_anions_A": [0.52, 0.57, 0.57, 0.57, 0.57, 0.57, 0.57, 0.61], "that_offset_in_the_bulk_A": [0.59, 0.59, 0.59, 0.59, 0.59, 0.59, 0.59, 0.59], "states_at_the_Fermi_level_per_eV_and_cation": [0.016, 0.0014, 0.00017, 2.6e-05, 6e-05, 0.00045, 0.0057, 0.014], "cations'_mean_Bader_charge_e": [2.39, 2.4, 2.4, 2.4, 2.4, 2.4, 2.4, 2.3]}, "r²SCAN+rVV10_interfaces": {"bottom": {"outermost_cations_to_the_electrode's_first_plane_A": 2.42, "that_plane's_buckling_A": 0.18, "outermost_non-metals'_heights_beyond_those_cations_A": {"N": [0.45, 0.51, 0.52, 0.57, 0.57]}, "contacts_from_the_film_to_the_electrode": [{"pair": "N–Rh", "per_nm2": 12.0, "shortest_and_mean_A": [2.03, 2.14]}, {"pair": "Al–Rh", "per_nm2": 19.2, "shortest_and_mean_A": [2.6, 2.94]}], "Bader_charge_of_the_electrode's_nearer_half_e_per_nm2": 1.9, "outermost_non-metals'_mean_Bader_charges_e": {"N": -2.03}, "search": "PET-MAD relaxed 192 structures, and DFT tried 2. In J/m² over the chosen one they had 0.00, 0.01 in r²SCAN+rVV10, roughly, and 0.00, 0.01 on PET-MAD."}, "top": {"outermost_cations_to_the_electrode's_first_plane_A": 1.9, "that_plane's_buckling_A": 0.17, "outermost_non-metals'_heights_beyond_those_cations_A": {"N": [-0.7, -0.69, -0.57, -0.56, -0.54]}, "contacts_from_the_film_to_the_electrode": [{"pair": "N–Rh", "per_nm2": 4.8, "shortest_and_mean_A": [2.39, 2.47]}, {"pair": "Al–Rh", "per_nm2": 33.6, "shortest_and_mean_A": [2.43, 2.71]}], "Bader_charge_of_the_electrode's_nearer_half_e_per_nm2": -6.23, "outermost_non-metals'_mean_Bader_charges_e": {"N": -2.32}, "search": "Of 192 structures relaxed on PET-MAD, no other was distinct and low enough to try in DFT."}}, "r²SCAN+rVV10_structure": {"formula": "N40Al40Rh28", "cell_A": [[0.0, 5.371, 0.0], [-7.752, 2.685, 0.0], [-3.082, 1.423, 29.558]], "only_these_atoms_are_printed": "those from 0.7 Å inside the outermost cations' planes to 3.7 Å outside", "atoms_x_y_z_A": "Rh -6.62 5.04 -3.70; Rh -2.76 5.04 -3.69; Rh -4.70 6.36 -2.47; Rh -0.78 3.68 -2.46; Rh -0.86 0.99 -2.45; Rh -4.70 3.68 -2.29; N -6.18 3.58 -0.57; N -3.24 3.58 -0.57; N -1.57 0.89 -0.52; N -0.09 3.58 -0.51; N -4.71 6.27 -0.45; Al -6.28 5.35 -0.03; Al -3.14 5.36 -0.03; Al -7.75 2.69 -0.02; Al -1.67 2.69 -0.02; Al -4.71 2.67 0.10; N -6.24 5.37 16.69; N -1.62 2.68 16.69; N -4.74 2.71 16.82; N -3.13 5.40 16.82; N -0.06 5.39 16.85; Al -0.06 3.53 17.24; Al -3.11 3.59 17.30; Al -4.76 6.27 17.32; Al -6.24 3.67 17.53; Al -1.62 0.99 17.55; Rh -0.03 5.13 19.22; Rh -3.84 5.13 19.26; Rh -3.97 2.45 19.27; Rh -0.02 2.39 19.39; Rh -1.97 1.10 20.49; Rh -5.84 3.78 20.50; Rh -1.94 3.76 20.54; Rh -5.86 6.44 20.54"}}, "run_times": ["r²SCAN+rVV10 relaxation of the film's bulk crystal in VASP (4 atoms): 126 s on 32 vCPUs (AMD EPYC).", "r²SCAN+rVV10, PBEsol, LDA, RPBE, TASK band edges of the film's bulk crystal in VASP (4 atoms): 22 s on 32 vCPUs (AMD EPYC).", "HSE06 band edges of the film's bulk crystal in VASP (4 atoms): 49 s on 32 vCPUs (AMD EPYC).", "r²SCAN+rVV10 Berry phases and PBEsol optical permittivity of the film's bulk crystal in VASP (4 atoms): 206 s on 32 vCPUs (Intel Xeon).", "r²SCAN+rVV10 relaxation of an electrode's bulk crystal in VASP (4 atoms): 387 s on 16 vCPUs (AMD EPYC).", "search for an interface's structure with the learned potential PET-MAD, 2 runs (68 atoms): 296 to 401 s each on 32 vCPUs (AMD EPYC).", "first relaxation of a capacitor with the learned potential PET-MAD, 3 runs (88 to 108 atoms): 12 to 19 s each on 8 vCPUs (AMD EPYC, Intel Xeon).", "r²SCAN+rVV10 relaxation of a capacitor in VASP, with steps from PET-MAD, 3 runs (88 to 108 atoms): 807 to 1,964 s each on 32 vCPUs (AMD EPYC).", "r²SCAN+rVV10 single point of a capacitor in VASP, with Bader charges by critic2 (108 atoms): 567 s on 32 vCPUs (Intel Xeon).", "PBEsol, LDA, RPBE single points of a capacitor in VASP (108 atoms): 399 s on 32 vCPUs (AMD EPYC).", "PBEsol single point of a capacitor in VASP (108 atoms): 418 s on 32 vCPUs (Intel Xeon).", "r²SCAN+rVV10 single point of a capacitor with spin in VASP (108 atoms): 1,090 s on 32 vCPUs (AMD EPYC).", "TASK single point of a capacitor in VASP (108 atoms): 427 s on 32 vCPUs (Intel Xeon).", "r²SCAN+rVV10 band edges and Berry phase of a crystal that repeats the film's middle in VASP (4 atoms): 34 s on 32 vCPUs (AMD EPYC)."]}